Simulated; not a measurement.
{"formula": "RbCu2SnCl8", "space_group": "P-1", "property": "altermagnetism and spin splitting", "method": {"name": "r²SCAN+U+rVV10 (U = 3 eV on Cu)", "program": "dft", "known_error": "Its classing of a given order agreed with a second analysis for all 137 antiferromagnets in our tests, so it is as sure as the calculated order and structure."}, "notes": ["The values leave out spin–orbit coupling.", "The remaining notes are on the crystal's structure and ground state.", "In our tests on five chlorides and bromides, the gap in r²SCAN with a U was up to 1.5 eV too narrow.", "r²SCAN+U+rVV10 can choose the wrong magnetic order, or give one to a crystal that really has none."], "values": {"is_altermagnet": false, "largest_spin_moment_within_a_sphere_μB": 0.32}, "structure": {"cell": {"a": 6.094, "b": 6.559, "c": 8.253, "alpha": 75.11, "beta": 80.37, "gamma": 86.52}, "sites": [["Rb", "1a", 0, 0, 0], ["Cu", "2i", 0.4822, 0.5201, 0.8163], ["Sn", "1g", 0, 0.5, 0.5], ["Cl", "2i", 0.089, 0.5221, 0.7806], ["Cl", "2i", 0.1737, 0.8301, 0.3655], ["Cl", "2i", 0.355, 0.3055, 0.4459], ["Cl", "2i", 0.4837, 0.2372, 0.0328]], "relaxed_in": "r²SCAN+U+rVV10 (U = 3 eV on Cu)", "starting_structure": "a calculated one from the Alexandria database"}, "ground_state": {"method": "r²SCAN+U+rVV10", "program": "dft", "energy_above_hull_meV_per_atom": 47, "magnetic_order": "antiferromagnetic"}, "notes_on_the_results": {"notes": ["In the calculated order, spins are parallel out to 6.13 Å, and opposed in all of the Cu–Cu pairs at 6.56 Å and in all at 6.72 Å. The real crystal's pattern can be another.", "It isn't an altermagnet, since a translation takes one spin's atoms to the other's, which makes the two spins' bands the same at every k-point. None of the orders that were searched is one."]}}